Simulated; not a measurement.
{"formula": "LaNi4Si4", "space_group": "I4/m", "property": "Bader charges", "method": {"name": "r²SCAN, with Bader's analysis of the density", "program": "our DFT code", "known_error": "In our tests on over 100 crystals, our DFT code's and VASP's mean charges of an element differed by 0.01 e in the median, and by about 0.3 e at most, in perchlorates, where our DFT code's match a calculation with all the electrons."}, "notes": ["A Bader charge is not an oxidation state: in a salt it's usually smaller, and in an alloy it also counts how the atoms share the space.", "Our own script averages the atoms' charges, and gives any maximum of the density on a bond between two like atoms of a non-metal or metalloid to those atoms.", "Electrons between the atoms, as in an electride, count as an atom's unless the density has a maximum there."], "structure": {"cell": {"a": 7.859, "c": 4.297}, "sites": [["La", "2a", 0, 0, 0], ["Ni", "8h", 0.1867, 0.326, 0], ["Si", "8h", 0.1218, 0.6085, 0]], "relaxed_in": "r²SCAN", "starting_structure": "a calculated one from the Alexandria database"}, "values": {"mean_charges_e": {"La": 1.52, "Ni": -0.75, "Si": 0.37}, "mean_basin_volumes_Å3": {"La": 22.9, "Ni": 14.7, "Si": 12.8}}, "ground_state": {"method": "r²SCAN", "program": "our DFT code", "energy_above_hull_meV_per_atom": 74, "magnetic_order": "none"}, "run_times": {"this_property": ["Our DFT code, r²SCAN single point with Bader charges (9 atoms, 768 k-points): 53 s on 4 vCPUs (Intel Xeon)."]}}